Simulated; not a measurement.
{"formula": "NbN", "space_group": "Fm-3m", "property": "the elastic constants, and the bulk, shear and Young's moduli", "method": {"name": "small strains, starting from the crystal as relaxed in MS2", "program": "VASP 6.6.1", "run_in": "MS2", "as_run": ["VASP strained the relaxed crystal, in MS2."], "in_general": "The cell is strained slightly along each independent direction, its atoms are relaxed, and the elastic constants are read from the stresses, in the ground state's own method and magnetic order. The moduli are Hill's means for a dense polycrystal at 0 K. They say how a perfect crystal gives at first, and nothing of when it yields or breaks. Our DFT code, VASP or ABINIT gives the forces and stresses, and our own scripts fit the constants to them. Outside our DFT code they also relax the atoms, and they correct VASP's stress for its cutoff."}, "notes": ["VASP strained the relaxed crystal, in MS2."], "caution": "Some of these results are doubtful; see the notes after them.", "structure": {"cell": {"a": 4.397}, "sites": [["Nb", "4a", 0, 0, 0], ["N", "4b", 0.5, 0.5, 0.5]], "relaxed_in": "MS2", "starting_structure": "a measured one from the Crystallography Open Database"}, "values": {"bulk_modulus_in_GPa": 331, "shear_modulus_in_GPa": 137, "Young's_modulus_in_GPa": 361}, "notes_on_the_results": {"notes": ["Elastic constants in GPa (atoms relaxed under strains of about 2%): C₁₁ = 730, C₁₂ = 131, C₄₄ = 76.1.", "A polycrystal, by Hill's mean: bulk modulus 331 GPa, shear modulus 137 GPa, Young's modulus 361 GPa, Poisson's ratio 0.32. The crystal is so anisotropic that the mean is only a rough guide, since Reuss's and Voigt's bounds put the shear modulus between 109 and 166 GPa."]}, "run_times": {"this_calculation": ["The learned potential PET-OMat, finite-difference Hessian to precondition DFT's relaxation, 2 runs (2 atoms): 1 s each on 4 vCPUs (Intel Xeon).", "VASP, MS2 relaxation in a fixed cell for the elastic constants, 2 runs (2 atoms, 26×26×26 k-mesh, 1 step): 2.3 to 3.1 min each on 16 vCPUs (AMD EPYC).", "Together these used 87 vCPU-minutes."]}}